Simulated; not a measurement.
{"formula": "W2Ru5Ir", "space_group": "I4/mmm", "property": "Bader charges", "method": {"name": "r²SCAN, with Bader's analysis of the density", "program": "our DFT code", "known_error": "In our tests on over 100 crystals, our DFT code's and VASP's mean charges of an element differed by 0.01 e in the median, and by about 0.3 e at most, in perchlorates, where our DFT code's match a calculation with all the electrons."}, "notes": ["Sites are numbered by element in the order of the structure's list, and are given only where an element's atoms differ by 0.05 e or more.", "A Bader charge is not an oxidation state: in a salt it's usually smaller, and in an alloy it also counts how the atoms share the space.", "Our own script averages the atoms' charges, and gives any maximum of the density on a bond between two like atoms of a non-metal or metalloid to those atoms.", "Electrons between the atoms, as in an electride, count as an atom's unless the density has a maximum there.", "The values leave out spin–orbit coupling."], "caution": "The crystal's structure or ground state is in some doubt; see the notes after the results.", "values": {"mean_charges_e": {"W": 1.01, "Ru": -0.25, "Ir": -0.79}, "charges_of_unlike_sites_e": {"Ru1": -0.3, "Ru2": -0.23}, "mean_basin_volumes_Å3": {"W": 13.0, "Ru": 14.2, "Ir": 16.3}}, "structure": {"cell": {"a": 5.431, "c": 7.667}, "sites": [["W", "4c", 0, 0.5, 0], ["Ru", "2a", 0, 0, 0], ["Ru", "8f", 0.25, 0.25, 0.25], ["Ir", "2b", 0, 0, 0.5]], "relaxed_in": "r²SCAN", "starting_structure": "a calculated one from the Alexandria database"}, "ground_state": {"method": "r²SCAN", "program": "our DFT code", "energy_above_hull_meV_per_atom": 50, "magnetic_order": "none"}, "notes_on_the_results": {"notes": ["The remaining notes are on the crystal's structure and ground state.", "Another structure of this formula, one from OQMD in space group Amm2, lies 50 meV per atom below the crystal."]}, "run_times": {"this_property": ["Our DFT code, r²SCAN single point with Bader charges (8 atoms, 9×9×9 k-mesh): 15 s on 4 vCPUs (AMD EPYC)."]}}